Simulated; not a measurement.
{"formula": "ZrRuGa", "space_group": "P-62m", "property": "relaxed structure and formation energy", "method": {"name": "r²SCAN", "program": "dft", "known_error": "On alloys and other crystals with few anions or none in our tests, it missed measured formation enthalpies by 0.05 eV per atom and volumes by 1.5% on average. Its competing phases and elements may have used any of our builds. Put on one zero, their energies agreed within 0.13 meV per atom in nine of ten, but about one magnetic run in fifty ended in another state."}, "notes": ["A learned potential took the relaxation's first steps, and DFT finished it. No distortion of lower symmetry was looked for, except any that an order of spins or orbitals brings, so the crystal may be unstable against one.", "The hull is built from a list of measured and predicted phases of these elements, in the same method. Most of those were relaxed by a learned potential and then loosely by DFT, which in a few left the potential's cell as it was.", "In our tests the cohesive energies of 22 transition metals missed by 0.4 eV per atom on average, and a compound carries its elements' errors in proportion.", "The states at the Fermi level are averaged over about 0.1 eV.", "A label such as Ga1 counts that element's sites, in the structure's order.", "The formation energy is relative to ω-Zr (lower in r²SCAN than its usual form), hcp Ru and α-Ga."], "caution": "Some of these results are doubtful; see the notes after them.", "structure": {"cell": {"a": 7.073, "c": 3.419}, "sites": [["Zr", "3f", 0.4036, 0, 0], ["Ru", "3g", 0.7427, 0, 0.5], ["Ga", "1a", 0, 0, 0], ["Ga", "2d", "1/3", "2/3", 0.5]], "relaxed_in": "r²SCAN", "before_relaxation": {"source": "a guess, made by putting other elements into another crystal's structure, and relaxing or resizing it with learned potentials", "space_group": "P-62m", "cell": {"a": 7.12, "c": 3.376}, "sites": [["Zr", "3f", 0.3996, 0, 0], ["Ru", "3g", 0.7403, 0, 0.5], ["Ga", "1a", 0, 0, 0], ["Ga", "2d", "1/3", "2/3", 0.5]]}}, "values": {"formation_energy_eV_per_atom": -0.709, "energy_above_hull_meV_per_atom": 0, "cohesive_energy_eV_per_atom": 5.65, "band_gap_eV": 0.0, "states_at_fermi_level_per_eV_per_atom": 0.27, "unenhanced_sommerfeld_coefficient_mJ_per_K2_per_mol_of_atoms": 0.65, "density_g_per_cm3": 8.81, "volume_Å3_per_atom": 16.46, "magnetic_order": "none", "dimensions_of_bonding": 3, "is_polar": false, "nearest_neighbours_Å": {"Ru–Ga": 2.5, "Zr–Ga": 2.75}, "neighbours": {"Zr": "5 Ga (4 at 2.75 and 1 at 2.85 Å), 6 Ru (2 at 2.95 and 4 at 3.03 Å) and 2 Zr at 3.42 Å", "Ru": "4 Ga (2 at 2.50 and 2 at 2.67 Å), 6 Zr (2 at 2.95 and 4 at 3.03 Å) and 2 Ru at 3.15 Å", "Ga1": "6 Ru at 2.50 Å and 3 Zr at 2.85 Å", "Ga2": "3 Ru at 2.67 Å and 6 Zr at 2.75 Å"}, "shortest_distances_of_other_pairs_Å": {"Ga–Ga": 3.42}, "lowest_mixture_of_other_formulas": [{"formula": "Zr3Ru4Ga", "space_group": "R-3m", "share_of_atoms": 0.593, "formation_energy_eV_per_atom": -0.683, "structure_is_by_analogy": true}, {"formula": "Zr3Ga5", "space_group": "Cmcm", "share_of_atoms": 0.296, "formation_energy_eV_per_atom": -0.673, "structure_is_from": "the Materials Project"}, {"formula": "RuGa2", "space_group": "Fddd", "share_of_atoms": 0.111, "formation_energy_eV_per_atom": -0.439, "structure_is_from": "the Materials Project"}], "energy_above_that_mixture_meV_per_atom": -56}, "notes_on_the_results": {"notes": ["Learned potentials relaxed some other structures of this formula and put them higher, and DFT didn't calculate them, so one may still be lower.", "The relaxed crystal is itself among the listed phases, one built by analogy with a form of HfRuSi.", "No lower state came from starting with parallel spins."]}, "run_times": {"relaxation_and_ground_state": ["The learned potential PET-MAD, first guess at the structure, which DFT may not use (9 atoms): 13 s on 4 vCPUs (Intel Xeon).", "r²SCAN single point, 5 runs (9 atoms): from 8 s (250 k-points, light settings) to 17 s (735 k-points) on 4 vCPUs (AMD EPYC), summing to 70 s.", "r²SCAN relaxation (9 atoms, 297 k-points, 6 steps): 20 s on 4 vCPUs (AMD EPYC).", "r²SCAN single point with band energies (9 atoms, 432 k-points, bands at 158 k-points): 10 s on 16 vCPUs (AMD EPYC).", "Together these used 9.5 vCPU-minutes."]}}